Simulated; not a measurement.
{"formula": "Y2RhIrSi4", "space_group": "Amm2", "property": "Mössbauer parameters", "of": {"nucleus": "193Ir"}, "method": {"name": "r²SCAN", "program": "dft", "known_error": "These runs use's own PAW data, which differ from the ground state's."}, "notes": ["Spin–orbit coupling is left out, which can move the gradients at and beside Ir. In our tests it moved some heavy elements' by next to nothing, and Bi's in Bi₂Se₃ by over half."], "values": {"sites": {"Ir": {"isomer_shift_mm_per_s": 1.09, "quadrupole_splitting_mm_per_s": 0.6, "Vzz_1e21_V_per_m2": 3.89, "asymmetry": 0.18, "Vzz_axis": "along b"}}}, "structure": {"cell": {"a": 4.145, "b": 4.119, "c": 16.663}, "sites": [["Y", "2a", 0, 0, 0], ["Y", "2b", 0.5, 0, 0.2102], ["Rh", "2a", 0, 0, 0.7816], ["Ir", "2b", 0.5, 0, 0.428], ["Si", "2a", 0, 0, 0.3553], ["Si", "2a", 0, 0, 0.6422], ["Si", "2b", 0.5, 0, 0.5674], ["Si", "2b", 0.5, 0, 0.8536]], "relaxed_in": "r²SCAN", "starting_structure": "a calculated one from the Open Quantum Materials Database"}, "ground_state": {"method": "r²SCAN", "program": "dft", "energy_above_hull_meV_per_atom": 31, "magnetic_order": "none"}, "notes_on_the_results": {"notes": ["The parameters are for atoms at rest. Velocities are for the γ ray of 73 keV. The splitting has the sign of eQVzz, for the ground level's tabulated quadrupole moment Q of +751 mb (Stone, IAEA, INDC(NDS)-0833, 2021).", "At Ir, a coarser mesh of k-points changes the quadrupole splitting by 0.06 mm/s.", "By Löwdin's projections in the DFT code, Ir's d orbitals hold 8.16 electrons, and dxy + dx²−y² − (dxz + dyz)/2 − dz² is +0.01, with z along the axis of Vzz. These counts move charge from anions to cations, so they compare only between sites with like neighbours, and to about 0.03 electron. A positive imbalance makes Vzz more positive, but uneven p orbitals, which aren't counted, often outweigh it.", "The isomer shift is against Ir metal, from the density at the nucleus by a straight line that is fitted to the measured shifts of 7 sites. So few sites make the known error itself unsure, and five of them are complex ions, which we calculated in salts of our own choice."]}, "run_times": {"this_property": ["r²SCAN single point with electric field gradients (8 atoms, 2,750 k-points): 1.8 min on 4 vCPUs (Intel Xeon).", "r²SCAN single point with electric field gradients on a coarser k-mesh as a check (8 atoms, 1,296 k-points): 91 s on 4 vCPUs (Intel Xeon).", "r²SCAN single point (8 atoms, 576 k-points): 29 s on 4 vCPUs (AMD EPYC).", "Together these used 15 vCPU-minutes."]}}